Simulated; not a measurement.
{"formula": "Mg2ZrRh", "space_group": "P4mm", "property": "orbital make-up of the electronic states", "method": {"name": "r²SCAN, with Löwdin's projections of the states", "program": "our DFT code", "known_error": "In our tests on 61 crystals, our DFT code and VASP agreed within 0.05 eV on a centre and 1 point on a share nine times in ten, but another choice of orbitals often changes a share by 10 to 60% of itself, and typically moves a centre by 0.1 eV, or by 0.3 for an early metal's d and 0.7 for a metal's p."}, "notes": ["Our DFT code projects the states on free atoms' orbitals, made orthogonal by Löwdin's method, and our own script averages over energy, so counts and shares are approximate.", "A shell's centre is the mean energy of the middle 80% of its filled states, over all its element's atoms, and its marks are the means around their 10% and 90% points. Its count includes its share of the bonds, so a formally empty shell has one too.", "Energies are from the Fermi level, and states are counted down to −12 eV, or −17 for Zr 4d. A shell may have gaps between its marks, so its centre is a mean and needn't be a level. Weight in a distant band can pull a mark far out, and the centre too.", "Densities of states are of both spins, and are converged to about 5%, except beside narrow peaks and in dips. Those at the Fermi level are averaged over about 0.1 eV, so beside a steep edge they take in its tail.", "The rest of the states lies in shells that aren't named, such as most elements' outer s, or in no orbital, as between the atoms. Most metals' empty p shells aren't projected on, so their neighbours' counts and shares take in part of that weight."], "structure": {"cell": {"a": 3.252, "c": 7.391}, "sites": [["Mg", "1a", 0, 0, 0], ["Mg", "1b", 0.5, 0.5, 0.2795], ["Zr", "1a", 0, 0, 0.5825], ["Rh", "1b", 0.5, 0.5, 0.7794]], "relaxed_in": "r²SCAN", "starting_structure": "a calculated one from the Alexandria database"}, "values": {"filled_shells": {"Zr 4d": {"electrons_per_atom": 3.2, "centre_eV": -2.16, "lower_mark_eV": -4.1, "upper_mark_eV": -0.3}, "Rh 4d": {"electrons_per_atom": 8.5, "centre_eV": -2.9, "lower_mark_eV": -4.1, "upper_mark_eV": -1.5}}, "states_at_the_fermi_level_per_eV_per_atom": 0.62, "mean_states_per_eV_per_atom_in_ranges_from_the_fermi_level": {"−1.5 to 0 eV": 0.55, "−0.3 to 0 eV": 0.62, "0 to 0.3 eV": 0.75, "0 to 1.5 eV": 0.66}, "shares_at_the_fermi_level_percent": {"Zr 4d": 52, "Rh 4d": 15, "the rest": 33}, "states_at_the_fermi_level_per_eV_per_atom_of_its_element": {"Zr 4d": 1.31, "Rh 4d": 0.37}}, "ground_state": {"method": "r²SCAN", "program": "our DFT code", "energy_above_hull_meV_per_atom": 57, "magnetic_order": "none"}, "notes_on_the_results": {"notes": ["Within 1.5 eV of the Fermi level the density of states, per eV and atom and averaged over about 0.1 eV, is highest (1.09) at +1.05 eV. It stays above half of that from +0.83 to +1.43 eV. Within 1.5 eV of the Fermi level it is lowest (0.29) at +0.55 eV."]}, "run_times": {"this_property": ["Our DFT code, r²SCAN single point with density of states (4 atoms, 605 k-points, 3,600-point k-mesh for the density of states): 29 s on 4 vCPUs (AMD EPYC)."]}}